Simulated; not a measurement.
{"formula": "Rb6CrP4", "space_group": "P6_3mc", "property": "orbital make-up of the electronic states", "method": {"name": "r²SCAN+rVV10, with Löwdin's projections of the states", "program": "our DFT code", "known_error": "In our tests on 61 crystals, our DFT code and VASP agreed within 0.05 eV on a centre and 1 point on a share nine times in ten, but another choice of orbitals often changes a share by 10 to 60% of itself, and typically moves a centre by 0.1 eV, or by 0.3 for an early metal's d and 0.7 for a metal's p."}, "notes": ["Our DFT code projects the states on free atoms' orbitals, made orthogonal by Löwdin's method, and our own script averages over energy, so counts and shares are approximate.", "A shell's centre is the mean energy of the middle 80% of its filled states, over all its element's atoms, and its marks are the means around their 10% and 90% points. Its count includes its share of the bonds, so a formally empty shell has one too.", "Energies are from the valence-band top, and states are counted down to −17 eV. A shell may have gaps between its marks, so its centre is a mean and needn't be a level. Weight in a distant band can pull a mark far out, and the centre too.", "The shares of the highest filled and the lowest empty state are means over any states that are degenerate with them. Those within 0.3 eV can differ, since a flatter band nearby can outweigh that state.", "These states are calculated without spin–orbit coupling, which would split Rb 4p.", "The remaining notes are on the crystal's structure and ground state.", "r²SCAN puts the magnetic metals Cr, Fe and Co too low in energy beside many of their compounds, so one that has been made can seem unstable, most of all where that element is among its competing phases."], "caution": "Some of these results are doubtful; see the notes after them.", "structure": {"cell": {"a": 10.174, "c": 8.221}, "sites": [["Rb", "6c", 0.1452, 0.8548, 0], ["Rb", "6c", 0.4665, 0.5335, 0.3127], ["Cr", "2b", "1/3", "2/3", 0.7072], ["P", "2b", "1/3", "2/3", 0.974], ["P", "6c", 0.2136, 0.7864, 0.6218]], "relaxed_in": "r²SCAN+rVV10", "starting_structure": "a guess, made by putting other elements into another crystal's structure, and relaxing or resizing it with learned potentials"}, "values": {"filled_shells": {"Rb 4p": {"electrons_per_atom": 6.0, "centre_eV": -12.2, "lower_mark_eV": -12.7, "upper_mark_eV": -11.7}, "Cr 3d": {"electrons_per_atom": 5.1, "centre_eV": -2.23, "lower_mark_eV": null, "upper_mark_eV": -2.0}, "P 3p": {"electrons_per_atom": 4.3, "centre_eV": -1.55, "lower_mark_eV": -2.6, "upper_mark_eV": -0.3}}, "shares_within_0.3_eV_of_the_valence_band_top_percent": {"P 3p": 91, "the rest": 9}, "shares_within_0.3_eV_of_the_conduction_band_bottom_percent": {"Cr 3d": 31, "P 3p": 10, "the rest": 59}, "shares_of_the_highest_filled_state_percent": {"P 3p": 95, "the rest": 5}, "shares_of_the_lowest_empty_state_percent": {"Cr 3d": 28, "P 3p": 3, "the rest": 69}}, "ground_state": {"method": "r²SCAN+rVV10", "program": "our DFT code", "energy_above_hull_meV_per_atom": 34, "magnetic_order": "none"}, "notes_on_the_results": {"notes": ["Part of Cr 3d lies far down, among the s bands, which pull its lower mark down to −4.2 eV, so that isn't given as a value.", "The highest energy at which Rb 4p holds most of the states is −11.58 eV, and the next band begins 1.75 eV above that.", "The rest of the states lies in shells that aren't named, such as most elements' outer s, or in no orbital, as between the atoms. At the conduction-band bottom it is so large that the named shells are a poor description. Most metals' empty p shells aren't projected on, so their neighbours' counts and shares take in part of that weight.", "The remaining notes are on the crystal's structure and ground state.", "In r²SCAN+rVV10, a gap as narrow as this crystal's is often half the real one, or less."]}, "run_times": {"this_property": ["Our DFT code, r²SCAN+rVV10 single point with density of states (22 atoms, 4×4×4 k-mesh, 7×7×7 k-mesh for the density of states): 2.9 min on 16 vCPUs (Intel Xeon)."]}}